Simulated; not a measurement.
{"material": "LaTe on 4H-SiC(0001)", "family": "contacts to silicon carbide", "design": {"semiconductor": "4H-SiC", "face": "(0001)", "contact": "LaTe"}, "name": "LaTe on 4H-SiC(0001)", "semiconductor": "4H-SiC", "semiconductor_face": "(0001)", "contact": "LaTe", "contact_structure": "relaxed from COD 4344351", "contact_space_group": "Fm-3m", "spin": "none, so any magnetic order is left out", "terminating_element": null, "segregated_element": null, "method": "Periodic cells of alternating semiconductor and contact, each with two interfaces and its own orientation of the contact, which takes the strain. The learned potential PET-MAD chose each cell's endings and arrangement. Our DFT code then relaxed all but the semiconductor's middle in r²SCAN (PAW, 480 eV). A barrier joins r²SCAN's Fermi level to the bulk's HSE06 band edges through the electrostatic potential in that middle, with spin–orbit coupling in the valence edge. It is the named face's, and the interface energy is the mean of that face's and the opposite one's. The interface energy is against the bulk semiconductor and the strained contact, whose strain energy is the learned potential's, at the chemical potentials given, which are in the middle of any range that is left free, and against the pure element for any added atoms. That with no reservoir has each cell at the potentials that favour it least, of those that the two crystals allow. A relaxation has settled once its forces are under 0.12 eV/Å and the next step promises under 0.03 eV, or once they are under 0.35 eV/Å and two steps have gained under 0.03 eV.", "check_against_measurements": {"summary": "This method failed its comparison with measurements on such contacts. Against 8 published barriers of cleanly laid or reacted contacts on bare 6H-SiC, it was 0.39 eV off (root mean square), and 0.18 eV too high on average. Seven more, on oxygen-covered 3C-SiC, were 0.71 eV too low. Over all 15, the difference between two contacts was 0.51 eV off, which is worse than the 0.41 eV of predicting none, and had the right sign in only 12 of 23 pairs that differ by 0.2 eV or more. Most compounds, and interface energies, are unchecked. The calculated gaps are 0.11 to 0.14 eV under the measured ones in Hara's thesis (Kyoto University). So these values are this method's, and aren't known to be a real contact's.", "properties": {}}, "notes": ["on this polar face the barrier is rough, as the potential's slope in the semiconductor's middle is followed in a straight line to the face", "every interface is clean and at 0 K; the search lets the outer 3 to 4 Å of each crystal mix, which for a reactive metal can take up most or all of the contact, as that may be only 11 Å thick", "the search is short and can miss the lowest arrangement, and the barriers have no image lowering or band bending", "the k-mesh is shifted to leave out the zone's centre, so states at a band's very edge aren't sampled; a negative barrier means that the Fermi level lies in the band, and its size is rough", "VASP supplied the band edges' small steps from the k-mesh to the true extrema, and the spin–orbit shift", "the search could add or remove outer atoms, so the element that meets the contact needn't be the one that usually ends this face"], "electron_barrier_eV": 1.34, "hole_barrier_eV": 1.8, "hse06_band_gap_eV": 3.14, "interface_energy_J_per_m2": 1.91, "interface_energy_with_no_reservoir_J_per_m2": 2.72, "values_are": "means over the cells", "cells_without_a_result": 0, "barrier_standard_error_eV": 0.26, "barrier_standard_error_is": "from these cells' scatter", "chemical_potentials_against_the_elements_eV": {"Si": -0.36, "C": -0.36, "La": -1.84, "Te": -1.84}, "cells": [{"contact_face": "(111)", "contact_strains_percent": [2.3, 2.3], "area_angstrom2": 57.4, "formula": "C63La15Si64Te12", "electron_barrier_eV": 1.07, "hole_barrier_eV": 2.06, "interface_energy_J_per_m2": 1.89, "rough_electron_barrier_at_the_opposite_face_eV": 2.63, "k_mesh": [4, 4, 1], "largest_force_eV_per_angstrom": 0.127, "relaxation_settled": true, "thickest_mixed_layer_angstrom": 0.0, "contact_atoms": 27, "contact_atoms_over_3.6_angstrom_from_the_semiconductors": 21, "structure_from_the_learned_potential": {"lattice_angstrom": [[-1.538, 7.991, 0.0], [-6.152, -5.327, 0.0], [-0.532, -0.89, 40.187]], "species": ["Te", "Te", "Te", "La", "La", "La", "C", "C", "C", "C", "C", "C", "C", "Si", "Si", "Si", "Si", "Si", "Si", "Si", "C", "C", "C", "C", "C", "C", "C", "Si", "Si", "Si", "Si", "Si", "Si", "Si", "C", "C", "C", "C", "C", "C", "C", "Si", "Si", "Si", "Si", "Si", "Si", "Si", "C", "C", "C", "C", "C", "C", "C", "Si", "Si", "Si", "Si", "Si", "Si", "Si", "C", "C", "C", "C", "C", "C", "C", "Si", "Si", "Si", "Si", "Si", "Si", "Si", "C", "C", "C", "C", "C", "C", "C", "Si", "Si", "Si", "Si", "Si", "Si", "Si", "C", "C", "C", "C", "C", "C", "C", "Si", "Si", "Si", "Si", "Si", "Si", "Si", "C", "C", "C", "C", "C", "C", "C", "Si", "Si", "Si", "Si", "Si", "Si", "Si", "C", "C", "C", "C", "C", "C", "C", "Si", "Si", "Si", "Si", "Si", "Si", "Si", "Si", "La", "La", "La", "Te", "Te", "Te", "La", "La", "La", "Te", "Te", "Te", "La", "La", "La", "Te", "Te", "Te", "La", "La", "La"], "cartesian_positions_angstrom": [[-3.695, 0.925, -14.454], [-1.93, 5.434, -14.443], [-5.072, -3.696, -14.433], [-5.535, -1.172, -12.351], [-1.303, 0.067, -12.35], [-3.828, 3.74, -12.339], [-1.544, 2.662, -10.582], [-3.054, -0.025, -10.421], [-3.108, 5.317, -10.42], [-4.613, -2.63, -10.413], [-4.631, 2.693, -10.353], [-6.118, -0.005, -10.353], [-1.562, 7.963, -10.347], [-1.536, 4.436, -9.858], [-3.077, 1.773, -9.855], [-6.159, -3.55, -9.856], [-6.154, 1.775, -9.822], [-4.667, 4.477, -9.708], [-1.551, -0.952, -9.701], [-4.558, -0.866, -9.698], [-1.544, 4.424, -7.911], [-3.063, 1.776, -7.91], [-6.162, -3.543, -7.909], [-6.153, 1.773, -7.876], [-1.544, -0.902, -7.827], [-4.623, 4.448, -7.831], [-4.603, -0.888, -7.825], [-1.536, 0.895, -7.265], [-3.07, 3.544, -7.266], [-6.162, -1.781, -7.264], [-1.525, 6.197, -7.255], [-6.172, 3.545, -7.257], [-4.608, 0.906, -7.255], [-3.076, -1.779, -7.201], [-1.537, 0.889, -5.355], [-3.074, 3.548, -5.356], [-6.154, -1.777, -5.355], [-1.535, 6.208, -5.349], [-3.076, -1.777, -5.32], [-4.61, 0.893, -5.349], [-6.159, 3.552, -5.35], [-6.154, -3.551, -4.733], [-1.539, 4.436, -4.733], [-4.618, -0.885, -4.731], [-6.152, 1.775, -4.735], [-1.533, -0.887, -4.731], [-3.073, 1.776, -4.733], [-4.615, 4.432, -4.731], [-6.152, -3.552, -2.836], [-1.538, 4.44, -2.836], [-4.614, -0.888, -2.836], [-6.152, 1.776, -2.836], [-1.538, -0.888, -2.836], [-3.076, 1.776, -2.836], [-4.614, 4.44, -2.836], [-4.614, -2.664, -2.205], [-6.152, 0.0, -2.205], [-3.076, 0.0, -2.205], [-4.614, 2.664, -2.205], [0.0, 0.0, -2.205], [-1.538, 2.664, -2.205], [-3.076, 5.327, -2.205], [-4.614, -2.664, -0.312], [-6.152, 0.0, -0.312], [-3.076, 0.0, -0.312], [-4.614, 2.664, -0.312], [0.0, 0.0, -0.312], [-1.538, 2.664, -0.312], [-3.076, 5.327, -0.312], [-6.152, -3.552, 0.312], [-1.538, 4.44, 0.312], [-4.614, -0.888, 0.312], [-6.152, 1.776, 0.312], [-1.538, -0.888, 0.312], [-3.076, 1.776, 0.312], [-4.614, 4.44, 0.312], [-6.152, -3.552, 2.199], [-1.538, 4.44, 2.199], [-4.614, -0.888, 2.199], [-6.152, 1.776, 2.199], [-1.538, -0.888, 2.199], [-3.076, 1.776, 2.199], [-4.614, 4.44, 2.199], [-1.538, 0.888, 2.83], [-3.076, 3.552, 2.83], [-6.152, -1.776, 2.83], [-1.538, 6.215, 2.83], [-3.076, -1.776, 2.83], [-4.614, 0.888, 2.83], [-6.152, 3.552, 2.83], [-1.527, 0.887, 4.727], [-3.075, 3.554, 4.73], [-6.151, -1.774, 4.737], [-1.545, 6.209, 4.727], [-3.077, -1.764, 4.727], [-4.613, 0.888, 4.731], [-6.153, 3.554, 4.73], [-6.148, -3.548, 5.36], [-1.538, 4.437, 5.359], [-4.616, -0.885, 5.36], [-6.163, 1.769, 5.333], [-1.537, -0.886, 5.354], [-3.062, 1.771, 5.333], [-4.615, 4.455, 5.333], [-6.171, 1.764, 7.219], [-3.054, 1.765, 7.22], [-4.614, 4.466, 7.22], [-1.536, -0.886, 7.256], [-4.618, -0.885, 7.27], [-1.535, 4.436, 7.269], [-6.147, -3.546, 7.27], [-4.613, 2.665, 7.727], [-3.073, -0.007, 7.884], [-0.006, 0.005, 7.884], [-3.068, 5.335, 7.883], [-4.613, -2.656, 7.898], [-1.532, 2.663, 7.897], [-6.156, -0.002, 7.897], [-4.616, 2.664, 9.558], [-3.082, -0.009, 9.795], [-3.066, 5.329, 9.793], [-0.008, 0.011, 9.794], [-6.158, 0.002, 9.844], [-1.539, 2.659, 9.845], [-4.612, -2.66, 9.846], [-3.146, 1.79, 10.264], [-4.591, 4.373, 10.265], [-6.108, 1.83, 10.265], [-4.608, -0.865, 10.517], [-1.56, 4.435, 10.517], [-6.138, -3.566, 10.52], [-1.538, -0.888, 10.528], [-4.615, 2.673, 12.134], [-3.88, -2.609, 13.048], [-1.869, 1.996, 13.053], [-6.58, 0.628, 13.05], [-2.643, 4.534, 14.958], [-5.669, -4.563, 14.966], [-4.0, 0.04, 14.955], [-1.575, -0.88, 16.864], [-4.587, 2.684, 16.774], [-6.149, -1.789, 16.703], [-6.633, 0.859, 18.479], [-2.03, 1.829, 18.559], [-3.645, -2.679, 18.557], [-4.113, 0.026, 20.333], [-5.642, -4.535, 20.345], [-2.553, 4.513, 20.336], [-1.596, -0.867, 22.159], [-4.566, 2.694, 22.12], [-6.143, -1.822, 22.086], [-6.658, 0.881, 23.765], [-2.031, 1.803, 23.869], [-3.619, -2.68, 23.861]]}, "structure_relaxed_in_r2scan": {"lattice_angstrom": [[-1.538, 7.991, 0.0], [-6.152, -5.327, 0.0], [-0.568, -0.867, 40.47]], "species": ["Te", "Te", "Te", "La", "La", "La", "C", "C", "C", "C", "C", "C", "C", "Si", "Si", "Si", "Si", "Si", "Si", "Si", "C", "C", "C", "C", "C", "C", "C", "Si", "Si", "Si", "Si", "Si", "Si", "Si", "C", "C", "C", "C", "C", "C", "C", "Si", "Si", "Si", "Si", "Si", "Si", "Si", "C", "C", "C", "C", "C", "C", "C", "Si", "Si", "Si", "Si", "Si", "Si", "Si", "C", "C", "C", "C", "C", "C", "C", "Si", "Si", "Si", "Si", "Si", "Si", "Si", "C", "C", "C", "C", "C", "C", "C", "Si", "Si", "Si", "Si", "Si", "Si", "Si", "C", "C", "C", "C", "C", "C", "C", "Si", "Si", "Si", "Si", "Si", "Si", "Si", "C", "C", "C", "C", "C", "C", "C", "Si", "Si", "Si", "Si", "Si", "Si", "Si", "C", "C", "C", "C", "C", "C", "C", "Si", "Si", "Si", "Si", "Si", "Si", "Si", "Si", "La", "La", "La", "Te", "Te", "Te", "La", "La", "La", "Te", "Te", "Te", "La", "La", "La", "Te", "Te", "Te", "La", "La", "La"], "cartesian_positions_angstrom": [[-3.627, 0.869, -14.604], [-1.961, 5.389, -14.63], [-5.088, -3.679, -14.59], [-5.503, -1.235, -12.297], [-1.263, 0.051, -12.309], [-3.506, 3.601, -12.218], [-1.534, 2.655, -10.598], [-3.053, -0.038, -10.424], [-3.079, 5.327, -10.432], [-4.614, -2.636, -10.406], [-4.619, 2.679, -10.366], [-6.108, -0.006, -10.367], [-1.547, 7.966, -10.345], [-1.514, 4.449, -9.838], [-3.075, 1.74, -9.829], [-6.145, -3.551, -9.835], [-6.143, 1.77, -9.832], [-4.663, 4.481, -9.74], [-1.543, -0.956, -9.694], [-4.549, -0.874, -9.688], [-1.542, 4.423, -7.905], [-3.062, 1.779, -7.903], [-6.165, -3.542, -7.9], [-6.149, 1.777, -7.885], [-1.542, -0.898, -7.83], [-4.617, 4.45, -7.855], [-4.603, -0.885, -7.825], [-1.535, 0.895, -7.256], [-3.074, 3.549, -7.265], [-6.159, -1.78, -7.258], [-1.52, 6.205, -7.259], [-6.165, 3.547, -7.265], [-4.614, 0.908, -7.254], [-3.076, -1.78, -7.206], [-1.538, 0.89, -5.35], [-3.076, 3.55, -5.355], [-6.156, -1.774, -5.352], [-1.535, 6.209, -5.352], [-3.077, -1.777, -5.322], [-4.61, 0.895, -5.349], [-6.159, 3.554, -5.354], [-6.153, -3.549, -4.732], [-1.54, 4.438, -4.732], [-4.618, -0.884, -4.73], [-6.152, 1.777, -4.735], [-1.533, -0.888, -4.73], [-3.074, 1.778, -4.731], [-4.616, 4.434, -4.731], [-6.152, -3.552, -2.836], [-1.538, 4.44, -2.836], [-4.614, -0.888, -2.836], [-6.152, 1.776, -2.836], [-1.538, -0.888, -2.836], [-3.076, 1.776, -2.836], [-4.614, 4.44, -2.836], [-4.614, -2.664, -2.205], [-6.152, 0.0, -2.205], [-3.076, 0.0, -2.205], [-4.614, 2.664, -2.205], [0.0, 0.0, -2.205], [-1.538, 2.664, -2.205], [-3.076, 5.327, -2.205], [-4.614, -2.664, -0.312], [-6.152, 0.0, -0.312], [-3.076, 0.0, -0.312], [-4.614, 2.664, -0.312], [0.0, 0.0, -0.312], [-1.538, 2.664, -0.312], [-3.076, 5.327, -0.312], [-6.152, -3.552, 0.312], [-1.538, 4.44, 0.312], [-4.614, -0.888, 0.312], [-6.152, 1.776, 0.312], [-1.538, -0.888, 0.312], [-3.076, 1.776, 0.312], [-4.614, 4.44, 0.312], [-6.152, -3.552, 2.199], [-1.538, 4.44, 2.199], [-4.614, -0.888, 2.199], [-6.152, 1.776, 2.199], [-1.538, -0.888, 2.199], [-3.076, 1.776, 2.199], [-4.614, 4.44, 2.199], [-1.538, 0.888, 2.83], [-3.076, 3.552, 2.83], [-6.152, -1.776, 2.83], [-1.538, 6.215, 2.83], [-3.076, -1.776, 2.83], [-4.614, 0.888, 2.83], [-6.152, 3.552, 2.83], [-1.527, 0.885, 4.728], [-3.074, 3.552, 4.731], [-6.151, -1.776, 4.74], [-1.546, 6.208, 4.728], [-3.078, -1.765, 4.728], [-4.614, 0.887, 4.731], [-6.151, 3.552, 4.731], [-6.146, -3.551, 5.361], [-1.538, 4.436, 5.361], [-4.616, -0.885, 5.361], [-6.165, 1.767, 5.334], [-1.537, -0.888, 5.357], [-3.061, 1.768, 5.334], [-4.613, 4.455, 5.334], [-6.172, 1.762, 7.216], [-3.052, 1.763, 7.216], [-4.613, 4.465, 7.217], [-1.537, -0.89, 7.263], [-4.618, -0.886, 7.273], [-1.536, 4.433, 7.272], [-6.145, -3.548, 7.272], [-4.612, 2.663, 7.713], [-3.073, -0.008, 7.894], [-0.005, 0.002, 7.893], [-3.069, 5.33, 7.895], [-4.61, -2.657, 7.901], [-1.531, 2.657, 7.898], [-6.158, -0.002, 7.899], [-4.613, 2.662, 9.529], [-3.082, -0.001, 9.812], [-3.071, 5.317, 9.813], [0.007, 0.007, 9.808], [-6.165, 0.007, 9.84], [-1.536, 2.646, 9.834], [-4.601, -2.658, 9.84], [-3.148, 1.794, 10.266], [-4.592, 4.363, 10.264], [-6.098, 1.831, 10.266], [-4.627, -0.853, 10.528], [-1.561, 4.407, 10.531], [-6.118, -3.56, 10.536], [-1.534, -0.888, 10.581], [-4.603, 2.647, 12.096], [-3.895, -2.57, 12.981], [-1.811, 1.964, 13.012], [-6.594, 0.567, 12.995], [-2.68, 4.494, 14.951], [-5.625, -4.588, 14.954], [-3.981, 0.055, 14.958], [-1.522, -0.906, 16.838], [-4.6, 2.66, 16.821], [-6.146, -1.789, 16.625], [-6.659, 0.84, 18.547], [-2.005, 1.786, 18.589], [-3.637, -2.658, 18.572], [-4.159, 0.021, 20.401], [-5.612, -4.495, 20.42], [-2.565, 4.453, 20.398], [-1.593, -0.885, 22.214], [-4.595, 2.667, 22.227], [-6.17, -1.801, 22.198], [-6.667, 0.887, 23.938], [-2.058, 1.78, 24.014], [-3.656, -2.687, 24.011]]}}, {"contact_face": "(111)", "contact_strains_percent": [0.5, 0.5], "area_angstrom2": 73.7, "formula": "C81La20Si81Te16", "electron_barrier_eV": 1.6, "hole_barrier_eV": 1.54, "interface_energy_J_per_m2": 1.93, "rough_electron_barrier_at_the_opposite_face_eV": 2.56, "k_mesh": [4, 4, 1], "largest_force_eV_per_angstrom": 0.062, "relaxation_settled": true, "thickest_mixed_layer_angstrom": 0.0, "contact_atoms": 36, "contact_atoms_over_3.6_angstrom_from_the_semiconductors": 28, "structure_from_the_learned_potential": {"lattice_angstrom": [[9.227, 0.0, 0.0], [-4.614, 7.991, 0.0], [2.916, -2.79, 40.356]], "species": ["Te", "Te", "Te", "Te", "La", "La", "La", "La", "C", "C", "C", "C", "C", "C", "C", "C", "C", "Si", "Si", "Si", "Si", "Si", "Si", "Si", "Si", "Si", "C", "C", "C", "C", "C", "C", "C", "C", "C", "Si", "Si", "Si", "Si", "Si", "Si", "Si", "Si", "Si", "C", "C", "C", "C", "C", "C", "C", "C", "C", "Si", "Si", "Si", "Si", "Si", "Si", "Si", "Si", "Si", "C", "C", "C", "C", "C", "C", "C", "C", "C", "Si", "Si", "Si", "Si", "Si", "Si", "Si", "Si", "Si", "C", "C", "C", "C", "C", "C", "C", "C", "C", "Si", "Si", "Si", "Si", "Si", "Si", "Si", "Si", "Si", "C", "C", "C", "C", "C", "C", "C", "C", "C", "Si", "Si", "Si", "Si", "Si", "Si", "Si", "Si", "Si", "C", "C", "C", "C", "C", "C", "C", "C", "C", "Si", "Si", "Si", "Si", "Si", "Si", "Si", "Si", "Si", "C", "C", "C", "C", "C", "C", "C", "C", "C", "Si", "Si", "Si", "Si", "Si", "Si", "Si", "Si", "Si", "C", "C", "C", "C", "C", "C", "C", "C", "C", "Si", "Si", "Si", "Si", "Si", "Si", "Si", "Si", "Si", "La", "La", "La", "La", "Te", "Te", "Te", "Te", "La", "La", "La", "La", "Te", "Te", "Te", "Te", "La", "La", "La", "La", "Te", "Te", "Te", "Te", "La", "La", "La", "La"], "cartesian_positions_angstrom": [[-0.738, 7.535, -14.494], [1.538, 3.603, -14.522], [3.799, 7.537, -14.501], [6.147, 3.557, -14.266], [-3.08, 6.46, -12.421], [-0.549, 2.109, -12.422], [3.624, 2.104, -12.419], [1.532, 6.221, -12.271], [-0.004, 5.325, -10.482], [1.534, 7.988, -10.481], [3.071, 5.326, -10.481], [1.535, 2.628, -10.44], [3.042, 0.016, -10.434], [0.027, 0.015, -10.436], [-1.517, 2.648, -10.334], [4.587, 2.65, -10.331], [-3.08, 5.353, -10.329], [6.149, 1.76, -9.83], [3.108, 7.122, -9.836], [1.535, 4.398, -9.837], [-1.53, 4.444, -9.828], [-0.038, 7.122, -9.835], [4.598, 4.445, -9.826], [-3.079, 7.15, -9.687], [0.039, 1.749, -9.69], [3.031, 1.75, -9.688], [-0.003, 7.102, -7.908], [3.076, 7.102, -7.908], [1.536, 4.435, -7.908], [6.15, 1.763, -7.889], [-1.53, 4.443, -7.888], [4.604, 4.443, -7.887], [-3.078, 7.114, -7.818], [0.01, 1.767, -7.82], [3.063, 1.768, -7.818], [1.538, 6.213, -7.289], [6.151, 3.549, -7.276], [4.624, 0.879, -7.252], [-0.001, 3.562, -7.253], [7.677, 0.88, -7.252], [-1.528, 6.207, -7.252], [3.075, 3.563, -7.252], [4.601, 6.207, -7.252], [1.537, 0.886, -7.191], [1.538, 6.214, -5.37], [4.615, 0.884, -5.349], [3.074, 3.554, -5.349], [4.61, 6.215, -5.348], [7.688, 0.884, -5.349], [6.152, 3.55, -5.361], [-1.534, 6.215, -5.349], [1.538, 0.887, -5.314], [0.002, 3.554, -5.349], [3.072, 7.1, -4.734], [6.152, 1.776, -4.735], [4.615, 4.438, -4.735], [-3.076, 7.096, -4.726], [-0.005, 1.778, -4.726], [-1.539, 4.438, -4.735], [0.004, 7.1, -4.734], [3.08, 1.778, -4.726], [1.538, 4.442, -4.734], [3.076, 7.103, -2.836], [6.152, 1.776, -2.836], [4.614, 4.44, -2.836], [-3.076, 7.103, -2.836], [0.0, 1.776, -2.836], [-1.538, 4.44, -2.836], [0.0, 7.103, -2.836], [3.076, 1.776, -2.836], [1.538, 4.44, -2.836], [0.0, 0.0, -2.205], [7.69, 2.664, -2.205], [6.152, 5.327, -2.205], [-1.538, 7.991, -2.205], [1.538, 2.664, -2.205], [0.0, 5.327, -2.205], [1.538, 7.991, -2.205], [4.614, 2.664, -2.205], [3.076, 5.327, -2.205], [0.0, 0.0, -0.312], [7.69, 2.664, -0.312], [6.152, 5.327, -0.312], [-1.538, 7.991, -0.312], [1.538, 2.664, -0.312], [0.0, 5.327, -0.312], [1.538, 7.991, -0.312], [4.614, 2.664, -0.312], [3.076, 5.327, -0.312], [3.076, 7.103, 0.312], [6.152, 1.776, 0.312], [4.614, 4.44, 0.312], [-3.076, 7.103, 0.312], [0.0, 1.776, 0.312], [-1.538, 4.44, 0.312], [0.0, 7.103, 0.312], [3.076, 1.776, 0.312], [1.538, 4.44, 0.312], [3.076, 7.103, 2.199], [6.152, 1.776, 2.199], [4.614, 4.44, 2.199], [-3.076, 7.103, 2.199], [0.0, 1.776, 2.199], [-1.538, 4.44, 2.199], [0.0, 7.103, 2.199], [3.076, 1.776, 2.199], [1.538, 4.44, 2.199], [1.538, 6.215, 2.83], [4.614, 0.888, 2.83], [3.076, 3.552, 2.83], [4.614, 6.215, 2.83], [7.69, 0.888, 2.83], [6.152, 3.552, 2.83], [-1.538, 6.215, 2.83], [1.538, 0.888, 2.83], [0.0, 3.552, 2.83], [1.54, 6.214, 4.73], [4.613, 0.888, 4.727], [3.074, 3.556, 4.73], [4.615, 6.217, 4.719], [7.696, 0.888, 4.728], [6.155, 3.558, 4.728], [-1.539, 6.212, 4.726], [1.534, 0.888, 4.726], [0.004, 3.555, 4.739], [3.082, 7.1, 5.345], [6.157, 1.78, 5.333], [4.613, 4.448, 5.345], [-3.078, 7.102, 5.344], [0.002, 1.779, 5.361], [-1.534, 4.441, 5.362], [-0.002, 7.097, 5.341], [3.068, 1.778, 5.34], [1.54, 4.442, 5.371], [6.159, 1.782, 7.214], [3.06, 1.781, 7.225], [-0.005, 7.092, 7.227], [-3.083, 7.101, 7.23], [4.614, 4.455, 7.234], [3.087, 7.099, 7.235], [-1.53, 4.44, 7.268], [0.002, 1.782, 7.267], [1.542, 4.444, 7.288], [4.609, 2.67, 7.811], [1.539, 7.988, 7.814], [-1.546, 7.989, 7.836], [-4.61, 7.989, 7.878], [-3.076, 5.335, 7.876], [7.687, 2.663, 7.89], [3.088, 5.338, 7.904], [1.539, 2.666, 7.912], [0.002, 5.332, 7.912], [4.6, 2.666, 9.669], [1.53, 7.986, 9.672], [-1.554, 7.988, 9.709], [-3.076, 5.334, 9.777], [-4.611, 7.988, 9.779], [7.673, 2.656, 9.826], [3.098, 5.343, 9.847], [1.538, 2.67, 9.859], [0.002, 5.332, 9.86], [6.079, 1.74, 10.316], [3.13, 1.748, 10.367], [-0.002, 7.173, 10.368], [3.036, 7.169, 10.417], [4.65, 4.376, 10.416], [-3.054, 7.117, 10.456], [-0.014, 1.754, 10.465], [-1.565, 4.441, 10.464], [1.559, 4.454, 10.511], [4.251, 6.011, 12.936], [7.105, 2.322, 12.935], [-0.169, 5.85, 12.98], [1.906, 2.254, 12.982], [4.48, 0.8, 14.623], [-2.604, 4.86, 14.887], [-0.158, 0.637, 14.904], [2.152, 4.788, 15.012], [2.031, 7.524, 16.748], [4.469, 3.312, 16.748], [-2.345, 7.492, 16.744], [-0.27, 3.414, 16.647], [4.448, 6.107, 18.426], [6.778, 2.12, 18.606], [-0.153, 6.037, 18.566], [2.069, 2.15, 18.525], [4.384, 0.784, 20.359], [2.237, 4.786, 20.395], [-0.139, 0.689, 20.389], [-2.546, 4.82, 20.386], [2.105, 7.449, 22.174], [4.46, 3.409, 22.266], [-2.457, 7.432, 22.227], [-0.166, 3.441, 22.114], [2.057, 2.094, 23.968], [-0.158, 6.063, 23.927], [6.841, 2.081, 23.966], [4.424, 6.159, 23.955]]}, "structure_relaxed_in_r2scan": {"lattice_angstrom": [[9.227, 0.0, 0.0], [-4.614, 7.991, 0.0], [3.026, -2.723, 40.613]], "species": ["Te", "Te", "Te", "Te", "La", "La", "La", "La", "C", "C", "C", "C", "C", "C", "C", "C", "C", "Si", "Si", "Si", "Si", "Si", "Si", "Si", "Si", "Si", "C", "C", "C", "C", "C", "C", "C", "C", "C", "Si", "Si", "Si", "Si", "Si", "Si", "Si", "Si", "Si", "C", "C", "C", "C", "C", "C", "C", "C", "C", "Si", "Si", "Si", "Si", "Si", "Si", "Si", "Si", "Si", "C", "C", "C", "C", "C", "C", "C", "C", "C", "Si", "Si", "Si", "Si", "Si", "Si", "Si", "Si", "Si", "C", "C", "C", "C", "C", "C", "C", "C", "C", "Si", "Si", "Si", "Si", "Si", "Si", "Si", "Si", "Si", "C", "C", "C", "C", "C", "C", "C", "C", "C", "Si", "Si", "Si", "Si", "Si", "Si", "Si", "Si", "Si", "C", "C", "C", "C", "C", "C", "C", "C", "C", "Si", "Si", "Si", "Si", "Si", "Si", "Si", "Si", "Si", "C", "C", "C", "C", "C", "C", "C", "C", "C", "Si", "Si", "Si", "Si", "Si", "Si", "Si", "Si", "Si", "C", "C", "C", "C", "C", "C", "C", "C", "C", "Si", "Si", "Si", "Si", "Si", "Si", "Si", "Si", "Si", "La", "La", "La", "La", "Te", "Te", "Te", "Te", "La", "La", "La", "La", "Te", "Te", "Te", "Te", "La", "La", "La", "La", "Te", "Te", "Te", "Te", "La", "La", "La", "La"], "cartesian_positions_angstrom": [[-0.734, 7.553, -14.596], [1.548, 3.592, -14.604], [3.826, 7.553, -14.578], [6.15, 3.562, -14.401], [-3.061, 6.479, -12.35], [-0.533, 2.116, -12.351], [3.63, 2.102, -12.353], [1.542, 6.22, -12.235], [-0.007, 5.323, -10.489], [1.536, 7.996, -10.484], [3.08, 5.324, -10.485], [1.537, 2.62, -10.446], [3.037, 0.022, -10.446], [0.037, 0.022, -10.445], [-1.524, 2.655, -10.321], [4.598, 2.655, -10.32], [-3.077, 5.346, -10.321], [6.152, 1.757, -9.813], [3.115, 7.125, -9.837], [1.537, 4.394, -9.838], [-1.524, 4.448, -9.812], [-0.041, 7.125, -9.838], [4.598, 4.449, -9.812], [-3.077, 7.166, -9.669], [0.053, 1.742, -9.67], [3.021, 1.743, -9.672], [-0.001, 7.104, -7.911], [3.076, 7.105, -7.91], [1.537, 4.436, -7.91], [6.151, 1.762, -7.884], [-1.53, 4.446, -7.883], [4.606, 4.445, -7.883], [-3.076, 7.113, -7.815], [0.01, 1.771, -7.816], [3.065, 1.771, -7.817], [1.538, 6.214, -7.286], [6.151, 3.549, -7.273], [4.627, 0.881, -7.248], [-0.003, 3.568, -7.248], [7.676, 0.881, -7.247], [-1.524, 6.207, -7.248], [3.078, 3.568, -7.248], [4.599, 6.206, -7.248], [1.538, 0.887, -7.184], [1.537, 6.214, -5.368], [4.615, 0.885, -5.347], [3.075, 3.554, -5.348], [4.61, 6.217, -5.348], [7.69, 0.884, -5.347], [6.151, 3.55, -5.36], [-1.533, 6.215, -5.348], [1.537, 0.886, -5.312], [0.002, 3.556, -5.348], [3.071, 7.1, -4.731], [6.152, 1.776, -4.732], [4.616, 4.44, -4.732], [-3.075, 7.096, -4.723], [-0.005, 1.78, -4.724], [-1.541, 4.438, -4.732], [0.004, 7.102, -4.731], [3.08, 1.778, -4.724], [1.539, 4.442, -4.731], [3.076, 7.103, -2.836], [6.152, 1.776, -2.836], [4.614, 4.44, -2.836], [-3.076, 7.103, -2.836], [0.0, 1.776, -2.836], [-1.538, 4.44, -2.836], [0.0, 7.103, -2.836], [3.076, 1.776, -2.836], [1.538, 4.44, -2.836], [0.0, 0.0, -2.205], [7.69, 2.664, -2.205], [6.152, 5.327, -2.205], [-1.538, 7.991, -2.205], [1.538, 2.664, -2.205], [0.0, 5.327, -2.205], [1.538, 7.991, -2.205], [4.614, 2.664, -2.205], [3.076, 5.327, -2.205], [0.0, 0.0, -0.312], [7.69, 2.664, -0.312], [6.152, 5.327, -0.312], [-1.538, 7.991, -0.312], [1.538, 2.664, -0.312], [0.0, 5.327, -0.312], [1.538, 7.991, -0.312], [4.614, 2.664, -0.312], [3.076, 5.327, -0.312], [3.076, 7.103, 0.312], [6.152, 1.776, 0.312], [4.614, 4.44, 0.312], [-3.076, 7.103, 0.312], [0.0, 1.776, 0.312], [-1.538, 4.44, 0.312], [0.0, 7.103, 0.312], [3.076, 1.776, 0.312], [1.538, 4.44, 0.312], [3.076, 7.103, 2.199], [6.152, 1.776, 2.199], [4.614, 4.44, 2.199], [-3.076, 7.103, 2.199], [0.0, 1.776, 2.199], [-1.538, 4.44, 2.199], [0.0, 7.103, 2.199], [3.076, 1.776, 2.199], [1.538, 4.44, 2.199], [1.538, 6.215, 2.83], [4.614, 0.888, 2.83], [3.076, 3.552, 2.83], [4.614, 6.215, 2.83], [7.69, 0.888, 2.83], [6.152, 3.552, 2.83], [-1.538, 6.215, 2.83], [1.538, 0.888, 2.83], [0.0, 3.552, 2.83], [1.542, 6.21, 4.729], [4.613, 0.887, 4.724], [3.074, 3.557, 4.729], [4.613, 6.215, 4.717], [7.697, 0.885, 4.728], [6.153, 3.557, 4.728], [-1.541, 6.209, 4.728], [1.531, 0.886, 4.728], [0.001, 3.551, 4.75], [3.083, 7.098, 5.342], [6.159, 1.779, 5.329], [4.613, 4.449, 5.341], [-3.083, 7.098, 5.34], [-0.0, 1.774, 5.37], [-1.54, 4.44, 5.37], [-0.001, 7.094, 5.332], [3.067, 1.779, 5.33], [1.54, 4.44, 5.371], [6.16, 1.783, 7.205], [3.062, 1.781, 7.208], [-0.003, 7.088, 7.208], [-3.089, 7.095, 7.231], [4.615, 4.453, 7.232], [3.087, 7.095, 7.232], [-1.54, 4.439, 7.29], [-0.0, 1.772, 7.292], [1.539, 4.44, 7.295], [4.611, 2.664, 7.793], [1.535, 7.99, 7.79], [-1.541, 7.99, 7.797], [-4.615, 7.976, 7.897], [-3.088, 5.334, 7.898], [7.68, 2.657, 7.908], [3.089, 5.334, 7.898], [1.545, 2.657, 7.914], [-0.002, 5.337, 7.913], [4.606, 2.646, 9.645], [1.514, 7.996, 9.641], [-1.533, 7.995, 9.651], [-3.087, 5.329, 9.832], [-4.619, 7.97, 9.83], [7.666, 2.65, 9.838], [3.085, 5.332, 9.834], [1.546, 2.653, 9.851], [-0.004, 5.344, 9.844], [6.067, 1.726, 10.336], [3.151, 1.728, 10.343], [-0.004, 7.192, 10.345], [2.972, 7.158, 10.405], [4.614, 4.328, 10.414], [-2.99, 7.149, 10.42], [-0.012, 1.761, 10.483], [-1.545, 4.435, 10.489], [1.54, 4.445, 10.49], [4.571, 6.215, 12.634], [7.183, 2.391, 12.836], [-0.048, 5.873, 12.84], [1.972, 2.376, 12.826], [4.569, 0.858, 14.728], [-2.466, 4.92, 14.916], [-0.049, 0.764, 14.918], [2.356, 4.909, 14.903], [2.19, 7.542, 16.754], [4.548, 3.463, 16.766], [-2.312, 7.552, 16.774], [-0.051, 3.538, 16.705], [4.547, 6.186, 18.575], [6.88, 2.201, 18.605], [-0.056, 6.163, 18.606], [2.224, 2.207, 18.605], [4.541, 0.842, 20.458], [2.256, 4.836, 20.48], [-0.032, 0.849, 20.488], [-2.359, 4.867, 20.496], [2.261, 7.509, 22.322], [4.571, 3.5, 22.359], [-2.35, 7.512, 22.329], [-0.046, 3.506, 22.311], [2.209, 2.157, 24.157], [-0.059, 6.153, 24.109], [6.926, 2.177, 24.162], [4.579, 6.217, 24.159]]}}], "notes_on_the_results": {"notes": ["the search could add or remove atoms at the chemical potentials given, as if from a reservoir, and the interface energy includes what that gained; had the two crystals been their only source, with pure elements left over, the same cells would give 2.72 J/m², or less if those elements reacted in turn"]}, "run_times": ["structure search with the learned potential PET-MAD, 2 runs (154 to 198 atoms): 738 to 907 s each on 16 vCPUs (AMD EPYC).", "r²SCAN relaxation in our DFT code, 2 runs (154 to 198 atoms): 328 to 437 s each on 16 vCPUs (Intel Xeon).", "r²SCAN single point in our DFT code (154 atoms): 569 s on 16 vCPUs (Intel Xeon).", "r²SCAN single point in our DFT code (198 atoms): 362 s on 16 vCPUs (Intel Xeon)."]}